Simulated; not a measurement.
{"series": "Capture at the (0/-1) level of v_In in bixbyite In₂O₃, alone and with a neighbouring defect", "what_changes": "the neighbour", "about": "These values are gathered from the members' own records, and the series may have further members that aren't given here. A pair of members is compared in the methods that have both. The methods disagree on it if two put it in opposite orders, each by more than any stated margin, and it's otherwise too close to tell if one is within that margin. Signs are counted likewise. A percentage is null where the mean size is within the margin. Agreement between methods doesn't show that they're right.", "quantities": [{"quantity": "the level above the valence band, in eV", "methods_and_checks": ["DFT, in supercells of 120 to 224 sites, with the screened hybrid HSE06, r²SCAN with 1/ε∞ of exact exchange (DD-r²SCAN), the middle-range hybrid HISS and plain r²SCAN. Each has its own band edges and its own curves, along the line between the two charges' minima. A small v is a vacancy. HSE06's levels passed their lab check, missing 55 measured ones, mostly in Si, Ge and GaN, by 0.13 eV on average (10% of the gap), while HISS's and r²SCAN's failed it. HSE06's differences within a host missed by 0.14 eV, nearly their own mean size, its only three in oxides were about 0.4 eV too shallow, and no gate oxide or silicon nitride was checked."], "members": [{"member": "v_In", "note": "It lies on site 2 of In's 2 kinds (6 O at a mean 2.19 Å in the crystal). -1 is never the stable charge. Its own record has further notes.", "HSE06": 2.13, "DD-r²SCAN": 2.59, "HISS": 2.62, "r²SCAN": 1.31}, {"member": "v_In–v_O", "note": "It lies on site 2 of In's 2 kinds (6 O at a mean 2.19 Å in the crystal). 0 is never the stable charge.", "HSE06": 1.4, "DD-r²SCAN": 1.99, "HISS": 1.94, "r²SCAN": 0.75}, {"member": "v_In–F_i", "note": "It lies on site 2 of In's 2 kinds (6 O at a mean 2.19 Å in the crystal). -1 is never the stable charge. Its own record has further notes. The search for starts, in HSE06 or r²SCAN, met a state well under its own lowest v_In–F_i(0), at this charge or another, in which the host had rearranged further or another defect had formed. That state wasn't taken as a start. The search for starts, in HSE06 or r²SCAN, met a state well under its own lowest v_In–F_i(-1), at this charge or another, in which the host had rearranged further or another defect had formed. That state wasn't taken as a start.", "HSE06": 2.04, "DD-r²SCAN": 2.51, "HISS": 2.45, "r²SCAN": 1.37}, {"member": "Mg_In–v_In", "note": "It lies on site 1 of In's 2 kinds (6 O at a mean 2.18 Å in the crystal) and site 2 of In's 2 kinds (6 O at a mean 2.19 Å in the crystal). Its own record has further notes.", "HSE06": 1.59, "DD-r²SCAN": 2.04, "HISS": 1.99, "r²SCAN": 0.85}, {"member": "Zn_In–v_In", "note": "It lies on site 1 of In's 2 kinds (6 O at a mean 2.18 Å in the crystal) and site 2 of In's 2 kinds (6 O at a mean 2.19 Å in the crystal). Its own record has further notes.", "HSE06": 1.67, "DD-r²SCAN": 2.12, "HISS": 2.07}, {"member": "Ga_In–v_In", "note": "It lies on site 2 of In's 2 kinds (6 O at a mean 2.19 Å in the crystal) and site 2 of In's 2 kinds (6 O at a mean 2.19 Å in the crystal). Its own record has further notes.", "HSE06": 2.21, "DD-r²SCAN": 2.67, "HISS": 2.69, "r²SCAN": 1.4}], "agreement": {"margin": 0.03, "all methods": {"on_each_member's_sign": {"agree": 6, "disagree": 0}, "on_each_pair's_order": {"agree": 13, "disagree": 1, "too_close_to_tell": 1}}, "DD-r²SCAN against HSE06": {"on_each_member's_sign": {"agree": 6, "disagree": 0}, "on_each_pair's_order": {"agree": 15, "disagree": 0}, "mean_difference": 0.48, "mean_absolute_difference_as_percent_of_the_mean_size": 26.1, "mean_absolute_difference_in_changes_between_members_as_percent_of_their_mean_size": 12.6}, "HISS against HSE06": {"on_each_member's_sign": {"agree": 6, "disagree": 0}, "on_each_pair's_order": {"agree": 15, "disagree": 0}, "mean_difference": 0.453, "mean_absolute_difference_as_percent_of_the_mean_size": 24.6, "mean_absolute_difference_in_changes_between_members_as_percent_of_their_mean_size": 17.2}, "r²SCAN against HSE06": {"on_each_member's_sign": {"agree": 5, "disagree": 0}, "on_each_pair's_order": {"agree": 8, "disagree": 1, "too_close_to_tell": 1}, "mean_difference": -0.738, "mean_absolute_difference_as_percent_of_the_mean_size": 39.4, "mean_absolute_difference_in_changes_between_members_as_percent_of_their_mean_size": 22.2}}}, {"quantity": "the mean of the two charges' relaxation energies, in eV", "methods_and_checks": ["DFT, in supercells of 120 to 224 sites, with the screened hybrid HSE06, r²SCAN with 1/ε∞ of exact exchange (DD-r²SCAN), the middle-range hybrid HISS and plain r²SCAN. Each has its own band edges and its own curves, along the line between the two charges' minima. A small v is a vacancy. These missed their lab check: 20 in HSE06, mostly in GaN, were too large by 0.17 eV on average (53% of their mean), as an offset and not a factor, though changes within a host were good to 28%."], "members": [{"member": "v_In", "note": "It lies on site 2 of In's 2 kinds (6 O at a mean 2.19 Å in the crystal). -1 is never the stable charge. Its own record has further notes.", "HSE06": 1.43, "DD-r²SCAN": 1.52, "HISS": 1.61, "r²SCAN": 1.08}, {"member": "v_In–v_O", "note": "It lies on site 2 of In's 2 kinds (6 O at a mean 2.19 Å in the crystal). 0 is never the stable charge.", "HSE06": 1.08, "DD-r²SCAN": 1.2, "HISS": 1.31, "r²SCAN": 0.7}, {"member": "v_In–F_i", "note": "It lies on site 2 of In's 2 kinds (6 O at a mean 2.19 Å in the crystal). -1 is never the stable charge. Its own record has further notes. HSE06's, DD-r²SCAN's, HISS's and r²SCAN's rest on an extended curve.", "HSE06": 1.5, "DD-r²SCAN": 1.64, "HISS": 1.76, "r²SCAN": 1.05}, {"member": "Mg_In–v_In", "note": "It lies on site 1 of In's 2 kinds (6 O at a mean 2.18 Å in the crystal) and site 2 of In's 2 kinds (6 O at a mean 2.19 Å in the crystal). Its own record has further notes. HSE06's, DD-r²SCAN's and r²SCAN's rest on an extended curve.", "HSE06": 1.59, "DD-r²SCAN": 1.69, "HISS": 1.79, "r²SCAN": 1.11}, {"member": "Zn_In–v_In", "note": "It lies on site 1 of In's 2 kinds (6 O at a mean 2.18 Å in the crystal) and site 2 of In's 2 kinds (6 O at a mean 2.19 Å in the crystal). Its own record has further notes. HSE06's and DD-r²SCAN's rest on an extended curve.", "HSE06": 1.58, "DD-r²SCAN": 1.69, "HISS": 1.85}, {"member": "Ga_In–v_In", "note": "It lies on site 2 of In's 2 kinds (6 O at a mean 2.19 Å in the crystal) and site 2 of In's 2 kinds (6 O at a mean 2.19 Å in the crystal). Its own record has further notes.", "HSE06": 1.42, "DD-r²SCAN": 1.51, "HISS": 1.61, "r²SCAN": 1.07}], "agreement": {"margin": 0.03, "all methods": {"on_each_member's_sign": {"agree": 6, "disagree": 0}, "on_each_pair's_order": {"agree": 9, "disagree": 0, "too_close_to_tell": 6}}, "DD-r²SCAN against HSE06": {"on_each_member's_sign": {"agree": 6, "disagree": 0}, "on_each_pair's_order": {"agree": 13, "disagree": 0, "too_close_to_tell": 2}, "mean_difference": 0.108, "mean_absolute_difference_as_percent_of_the_mean_size": 7.6, "mean_absolute_difference_in_changes_between_members_as_percent_of_their_mean_size": 11.3}, "HISS against HSE06": {"on_each_member's_sign": {"agree": 6, "disagree": 0}, "on_each_pair's_order": {"agree": 12, "disagree": 0, "too_close_to_tell": 3}, "mean_difference": 0.222, "mean_absolute_difference_as_percent_of_the_mean_size": 15.5, "mean_absolute_difference_in_changes_between_members_as_percent_of_their_mean_size": 22.3}, "r²SCAN against HSE06": {"on_each_member's_sign": {"agree": 5, "disagree": 0}, "on_each_pair's_order": {"agree": 6, "disagree": 0, "too_close_to_tell": 4}, "mean_difference": -0.402, "mean_absolute_difference_as_percent_of_the_mean_size": 28.6, "mean_absolute_difference_in_changes_between_members_as_percent_of_their_mean_size": 32.7}}}, {"quantity": "the classical barrier to capturing an electron, in eV, where the level is in the gap and the curves give one under 2.5", "methods_and_checks": ["DFT, in supercells of 120 to 224 sites, with the screened hybrid HSE06, r²SCAN with 1/ε∞ of exact exchange (DD-r²SCAN), the middle-range hybrid HISS and plain r²SCAN. Each has its own band edges and its own curves, along the line between the two charges' minima. A small v is a vacancy. These missed their lab check: half of 16 in HSE06 were 0.12 to 2.3 eV where the measured activation energy is under 0.09, so a high one doesn't show that the real capture is slow."], "members": [{"member": "v_In", "note": "It lies on site 2 of In's 2 kinds (6 O at a mean 2.19 Å in the crystal). -1 is never the stable charge. Its own record has further notes.", "DD-r²SCAN": 0.06, "HISS": 0.08}, {"member": "v_In–v_O", "note": "It lies on site 2 of In's 2 kinds (6 O at a mean 2.19 Å in the crystal). 0 is never the stable charge.", "HSE06": 0.0, "DD-r²SCAN": 0.01, "HISS": 0.01, "r²SCAN": 0.0}, {"member": "v_In–F_i", "note": "It lies on site 2 of In's 2 kinds (6 O at a mean 2.19 Å in the crystal). -1 is never the stable charge. Its own record has further notes. HISS's rests on an extended curve.", "DD-r²SCAN": 0.08, "HISS": 0.08}, {"member": "Mg_In–v_In", "note": "It lies on site 1 of In's 2 kinds (6 O at a mean 2.18 Å in the crystal) and site 2 of In's 2 kinds (6 O at a mean 2.19 Å in the crystal). Its own record has further notes. DD-r²SCAN's rests on an extended curve.", "DD-r²SCAN": 0.03, "HISS": 0.03, "r²SCAN": 0.09}, {"member": "Zn_In–v_In", "note": "It lies on site 1 of In's 2 kinds (6 O at a mean 2.18 Å in the crystal) and site 2 of In's 2 kinds (6 O at a mean 2.19 Å in the crystal). Its own record has further notes. DD-r²SCAN's rests on an extended curve.", "DD-r²SCAN": 0.03, "HISS": 0.03}, {"member": "Ga_In–v_In", "note": "It lies on site 2 of In's 2 kinds (6 O at a mean 2.19 Å in the crystal) and site 2 of In's 2 kinds (6 O at a mean 2.19 Å in the crystal). Its own record has further notes.", "DD-r²SCAN": 0.08, "HISS": 0.09}]}, {"quantity": "the classical barrier to capturing a hole, in eV, where the level is in the gap and the curves give one under 2.5", "methods_and_checks": ["DFT, in supercells of 120 to 224 sites, with the screened hybrid HSE06, r²SCAN with 1/ε∞ of exact exchange (DD-r²SCAN), the middle-range hybrid HISS and plain r²SCAN. Each has its own band edges and its own curves, along the line between the two charges' minima. A small v is a vacancy. These missed their lab check: half of 16 in HSE06 were 0.12 to 2.3 eV where the measured activation energy is under 0.09, so a high one doesn't show that the real capture is slow."], "members": [{"member": "v_In", "note": "It lies on site 2 of In's 2 kinds (6 O at a mean 2.19 Å in the crystal). -1 is never the stable charge. Its own record has further notes. HSE06's, DD-r²SCAN's and r²SCAN's rest on an extended curve.", "r²SCAN": 0.08}, {"member": "v_In–v_O", "note": "It lies on site 2 of In's 2 kinds (6 O at a mean 2.19 Å in the crystal). 0 is never the stable charge. HSE06's, DD-r²SCAN's, HISS's and r²SCAN's rest on an extended curve.", "HSE06": 0.08, "r²SCAN": 0.04}, {"member": "v_In–F_i", "note": "It lies on site 2 of In's 2 kinds (6 O at a mean 2.19 Å in the crystal). -1 is never the stable charge. Its own record has further notes. HSE06's, DD-r²SCAN's, HISS's and r²SCAN's rest on an extended curve."}, {"member": "Mg_In–v_In", "note": "It lies on site 1 of In's 2 kinds (6 O at a mean 2.18 Å in the crystal) and site 2 of In's 2 kinds (6 O at a mean 2.19 Å in the crystal). Its own record has further notes. HSE06's, DD-r²SCAN's, HISS's and r²SCAN's rest on an extended curve. In r²SCAN the carrier moves to other atoms on the way to the valence band, and the curves follow it.", "HSE06": 0.0, "DD-r²SCAN": 0.03, "HISS": 0.01, "r²SCAN": 0.03}, {"member": "Zn_In–v_In", "note": "It lies on site 1 of In's 2 kinds (6 O at a mean 2.18 Å in the crystal) and site 2 of In's 2 kinds (6 O at a mean 2.19 Å in the crystal). Its own record has further notes. HSE06's, DD-r²SCAN's and HISS's rest on an extended curve.", "HSE06": 0.01, "DD-r²SCAN": 0.05, "HISS": 0.03}, {"member": "Ga_In–v_In", "note": "It lies on site 2 of In's 2 kinds (6 O at a mean 2.19 Å in the crystal) and site 2 of In's 2 kinds (6 O at a mean 2.19 Å in the crystal). Its own record has further notes. HSE06's, DD-r²SCAN's, HISS's and r²SCAN's rest on an extended curve.", "r²SCAN": 0.09}]}]}